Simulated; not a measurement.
{"fragment": "IrF3", "formula": "IrF3", "face": "IrSi(011)", "about": "Part of a network of reactions for the thermal atomic layer deposition of IrSi on itself. The slab was cut from the crystal at rev-vdW-DF2's lattice (a = 5.556, b = 3.295, c = 6.265 Å), and is 7.4 Å thick, with its lowest 50% of atoms held and Si outermost. In rev-vdW-DF2 it had the lowest surface energy, by only 1 to 3%, of 38 endings of 9 low-index faces that aren't polar, each in its smallest cell, at chemical potentials midway between those of the film's equilibria with its two neighbouring solids. In rev-vdW-DF2's tests of this slab with Cl, CO and an adatom, a finer k-mesh than the energies' moved an energy of adsorption by up to 0.03 eV (1.6%), and more held layers by 0.07 eV (4.1%), where the percentages are of those energies' mean size.", "method": "Plane-wave PAW DFT. rev-vdW-DF2 made the structures and vibrations, from starts that learned potentials proposed, and r²SCAN+rVV10, optB88-vdW and RPBE are single points on those structures. optB88-vdW is close kin to rev-vdW-DF2, so their agreement shows little, and RPBE has no dispersion, so it binds large fragments too weakly. A star marks what is adsorbed. Each fragment is alone in its cell on a clean face, where a film that grows is crowded and rough. Energies are electronic, with no zero-point energy unless they say so. The slab is Ir48Si48, with its lowest 48 atoms held, in a cell of 1.57 nm² by 25 Å, with a dipole correction. Its k-mesh is 2×2 shifted for structures and 2×2 shifted for energies, which are extrapolated from a Gaussian smearing of 0.2 eV. Each energy had a search for lower electronic states. rev-vdW-DF2's also tested for a magnet, and the other methods have spin only where it found one. Free molecules and solids were relaxed in rev-vdW-DF2 too, in cells and meshes of their own, and each method has one cutoff for them and the slab. Atoms count as bonded within 1.22 times the sum of their covalent radii plus 0.1 Å, and hollows of different stacking aren't told apart. Wavenumbers are with the slab held still, so by the reduced mass the stretch of a bond to one of its atoms is too low, by up to about half where that atom is much the lighter.", "search": "The learned potential PET-MAD relaxed 112 starts, which were made by docking it at random sites. It then tried 64 changes to the lowest. Another learned potential relaxed 144 more starts. DFT relaxed 3 of the proposed structures.", "known_errors": ["Against 9 binding energies of H, O and small molecules on Ru, Rh and Ir, derived from measurements, the mean absolute error was 0.33 eV (29% of the mean size) in rev-vdW-DF2, 0.49 (43%) in r²SCAN+rVV10, 0.33 (29%) in optB88-vdW and 0.29 (25%) in RPBE. In rev-vdW-DF2, all of them were too strong. RPBE's error is mostly that of NH₃ and two alkanes, which it binds too weakly or not at all. In rev-vdW-DF2, 7 differences between them of over 0.2 eV (0.61 on average) were 25% off, and 100% had the right sign. So rev-vdW-DF2 missed our pass mark (0.2 eV and 25%, with differences under 50% off and 85% right in sign). Trends between faces are barely tested. No measured case had a halogen, a precursor or a large ligand, or was on Mo or a compound.", "In all 26 whole reactions that were checked against tabulated enthalpies (of metal halides, carbonyls and RuO₄), all four methods put the way from the gaseous precursor to the film too far uphill, by a mean 1.6 to 1.9 eV a molecule (47% to 57% of the mean size). Their spread doesn't show this error, and how it's shared among the steps is unknown.", "A random 75 early fragments were searched again, about three times as hard and from another seed. In rev-vdW-DF2 that found a state over 0.1 eV lower (3% of a mean formation energy) in 6 of them, by at most 0.8 eV. The larger ones among them had had about 50 to 65 starts on PET-MAD, where later ones have 112."], "first_starts_that_became_something_else_on_PET-MAD": {"IrF2* + F*": 39, "IrF* + 2 F*": 16, "Ir* + 3 F*": 4}, "adsorption_energy_eV": {"reaction": "IrF3(g) → IrF3*", "unpaired_electrons_in_the_gas": 2, "rev-vdW-DF2": -5.13, "r²SCAN+rVV10": -5.5, "optB88-vdW": -5.06, "RPBE": -4.13, "range": "1.37 eV, 28% of their mean size (0.44 eV without RPBE)", "signs": "agree"}, "formation_energy_eV": {"reaction": "Ir(solid) + 3 HF(g) → IrF3* + 1.5 H2(g)", "rev-vdW-DF2": 0.42, "r²SCAN+rVV10": -0.02, "optB88-vdW": 0.16, "RPBE": 0.79, "range": "0.81 eV, 233% of their mean size (0.44 eV without RPBE)", "signs": "too near zero to tell"}, "desorption": {"about": "Whole, by detailed balance with an ideal gas, assuming that every collision sticks with no barrier, on 15 sites a nm². It may react sooner. The adsorbate's atoms vibrate harmonically on a rigid slab, with imaginary modes and those under 50 cm⁻¹ raised to that, which understates the entropy of what is loosely bound.", "°C": [200, 300, 400], "rev-vdW-DF2_zero_point_change_on_adsorbing_eV": 0.04, "free_energy_of_adsorption_at_10_Pa_eV": {"rev-vdW-DF2": [-3.66, -3.37, -3.08], "r²SCAN+rVV10": [-4.04, -3.75, -3.46], "optB88-vdW": [-3.6, -3.31, -3.02], "RPBE": [-2.67, -2.37, -2.09]}, "log10_rate_constant_per_s": {"rev-vdW-DF2": [-35.3, -26.0, -19.4], "r²SCAN+rVV10": [-39.3, -29.3, -22.3], "optB88-vdW": [-34.6, -25.4, -19.0], "RPBE": [-24.7, -17.2, -12.0], "range": [14.6, 12.1, 10.3], "range_without_RPBE": [4.7, 3.9, 3.3]}}, "in_rev-vdW-DF2": {"bonded": "Ir to 2 Ir and 2 Si; F to 1 Si (×2)", "bonds_to_the_slab_Å": {"Ir1–Si(s)": [2.51, 2.54], "Ir1–Ir(s)": [2.74, 2.77], "F2–Si(s)": [1.74], "F4–Si(s)": [1.75]}, "own_bonds_Å": {"Ir1–F2": 2.09, "Ir1–F3": 1.9, "Ir1–F4": 2.07}, "bader_charge_e": -1.46, "bader_charges_e": {"Ir1": 0.61, "F2": -0.76, "F3": -0.56, "F4": -0.75}, "work_function_eV": {"clean": 4.95, "with_it": 5.59}, "d_band_centre_of_the_bonded_atoms_when_clean_eV": -2.11, "largest_move_of_a_slab_atom_Å": 0.18, "wavenumbers_cm-1": "41 47 100 124 152 171 202 352 373 473 491 604", "structure_Å": "Ir1 0.00 0.00 1.76; F2 1.63 1.30 1.84; F3 -0.10 0.10 3.65; F4 -1.59 -1.32 1.83; Ir(s) -0.88 0.84 -0.72; Ir(s) 1.14 -1.03 -0.51; Si(s) -1.25 -1.43 0.12; Si(s) 1.43 1.30 0.12"}, "doubts": ["Some of these results are doubtful; see the notes after them."], "notes_on_the_results": {"doubts": ["In DFT 2 of its 3 starts didn't stay whole, and the lowest of those became IrF* + 2 F*, so this minimum may be a high and short-lived one, whose energy is no guide to how strongly the face binds it."]}, "run_times": ["a search for a fragment's poses with the learned potential PET-MAD (100 atoms): 589 s on 16 vCPUs (AMD EPYC).", "relaxations with a learned potential, and not DFT (100 atoms): 29 s on one shared H100.", "rev-vdW-DF2 relaxation of a slab, 4 runs (96 to 100 atoms): 55 to 769 s each on 16 vCPUs (AMD EPYC, Intel Xeon).", "rev-vdW-DF2 single point on a slab, with a search for lower electronic states, 3 runs (96 to 100 atoms): 29 to 298 s each on 16 vCPUs (AMD EPYC).", "r²SCAN+rVV10 single point on a slab, with a search for lower electronic states, 2 runs (96 to 100 atoms): 116 to 124 s each on 16 vCPUs (AMD EPYC).", "optB88-vdW single point on a slab, with a search for lower electronic states, 2 runs (96 to 100 atoms): 31 to 34 s each on 16 vCPUs (AMD EPYC).", "RPBE single point on a slab, with a search for lower electronic states, 2 runs (96 to 100 atoms): 21 to 48 s each on 16 vCPUs (AMD EPYC).", "rev-vdW-DF2 force constants of an adsorbate by finite differences in the DFT code (100 atoms): 503 s on 16 vCPUs (AMD EPYC)."]}